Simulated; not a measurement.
{"formula": "Y2O2(O2)", "space_group": "C2/m", "property": "surface energy and band edges", "of": {"face": "(0 0 1)", "termination": "O, with Y at 0.52 Å beneath it as cut"}, "method": {"name": "r²SCAN on a slab, with HSE06 for the band edges that are marked so", "program": "dft", "known_error": "In our tests on ten faces, ionisation energies were on average 0.4 eV off in HSE06 and 0.8 in r²SCAN, and up to 1.1 and 1.7 too low (MgO), and seven faces' affinities 0.3 and 0.4 eV off on average, and up to 0.9 and 1.2; the surface energy is untested."}, "notes": ["The cut breaks 15.9 Y–O (2.30 Å) bonds per nm², for the two new faces together.", "The slab is bare and stoichiometric. A learned potential (PET-OMat) chose its cut and starting positions, from which r²SCAN relaxed it, with its middle held. A reconstruction may have been missed.", "The remaining notes are on the crystal's structure and ground state.", "The gap in r²SCAN is typically 20 to 30% too narrow, by our tests."], "values": {"surface_energy_J_per_m2": 1.06, "ionisation_energy_eV": 5.77, "electron_affinity_eV": 1.4, "ionisation_energy_hse06_eV": 6.59, "electron_affinity_hse06_eV": 0.84, "gap_at_face_eV": 4.36, "tensile_surface_stress_averaged_over_directions_N_per_m": 3.9, "outer_atoms_move_out_from_slab_middle_A": {"O": 0.0}}, "structure": {"cell": {"a": 6.697, "b": 3.751, "c": 6.188, "beta": 96.79}, "sites": [["Y", "4i", 0.1875, 0, 0.2294], ["O", "4i", 0.1477, 0, 0.8546], ["O", "4i", 0.4104, 0, 0.559]], "relaxed_in": "r²SCAN", "starting_structure": "a calculated one from the Open Quantum Materials Database", "slab": {"atoms": 24, "thickness_A": 24.6, "surface_cell": {"a": 3.75, "b": 3.84, "gamma": 119.3}}}, "ground_state": {"method": "r²SCAN", "program": "dft", "energy_above_hull_meV_per_atom": 1, "magnetic_order": "none"}, "run_times": {"this_property": ["The learned potential PET-OMat, first guess at the structure, which DFT may not use (6 atoms): 9 s on 4 vCPUs (AMD EPYC).", "The learned potential PET-OMat, screening and relaxations of candidate slabs, 3 runs (at most 128 atoms): from 31 s (1 face) to 2.0 min (14 faces) on 16 vCPUs, summing to 3.5 min.", "r²SCAN relaxation in a fixed cell (30 atoms, 15 k-points, cell with vacuum, 7 steps): 69 s on 4 vCPUs (Intel Xeon Platinum 8259CL).", "r²SCAN relaxation in a fixed cell, 5 runs (cell with vacuum): from 8 s (18 atoms, 25 k-points, 6 steps) to 19 s (54 atoms, 9 k-points, 5 steps) on 16 vCPUs (AMD EPYC), summing to 64 s.", "r²SCAN single point, 10 runs: from 4 s (6 atoms, 144 k-points) to 76 s (30 atoms, 18 k-points, cell with vacuum) on 4 vCPUs, summing to 4.0 min.", "r²SCAN single point, 2 runs (cell with vacuum): 14 s (42 atoms, 18 k-points) and 14 s (54 atoms, 12 k-points) on 16 vCPUs (AMD EPYC).", "r²SCAN single point with band energies, 3 runs (cell with vacuum): from 11 s (24 atoms, 36 k-points, bands at 34 k-points) to 31 s (54 atoms, 12 k-points, bands at 20 k-points) on 16 vCPUs (AMD EPYC), summing to 69 s.", "r²SCAN single point with band energies, 2 runs (6 atoms, bands at 1 k-point): 6 s (75 k-points) and 7 s (108 k-points) on 4 vCPUs (AMD EPYC).", "HSE06 single point with band energies (6 atoms, 75 k-points, bands at 10 k-points): 8 s on 16 vCPUs (AMD EPYC).", "HSE06 single point, 3 runs (cell with vacuum): from 36 s (18 atoms, 16 k-points) to 5.6 min (30 atoms, 8 k-points) on 16 vCPUs (AMD EPYC), summing to 9.2 min.", "Together these used 4.5 vCPU-hours.", "These runs were for 3 cuts of its faces together."]}}